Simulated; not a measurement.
{"formula": "NaCuZr2F11", "space_group": "P-1", "property": "magnetic ordering temperature, exchange couplings and magnons", "method": {"name": "r²SCAN+U (U = 3 eV on Cu) fit to collinear orders' energies, with a classical Monte Carlo", "program": "The DFT code and UppASD 6.0.2", "known_error": "Our tests had too few crystals with such spins to give its error."}, "notes": ["These values belong to the calculated collinear order, which may well not be the real one, and another order would have others.", "The couplings are from the energies of collinear orders, with the relaxed crystal held. 14 runs were made, in cells of up to 30 atoms. The k-meshes have 24 to 30 points.", "The Curie–Weiss temperature is much rougher than an ordering temperature, and can have the wrong sign where couplings compete.", "With the same couplings, quantum spins S would have mean-field and Curie–Weiss temperatures (S + 1)/S times as large as these classical ones.", "With a U the couplings and magnons may still be too strong. Classical spins order too low, which can hide that in the temperature.", "The remaining notes are on the crystal's structure and ground state.", "In our tests on five chlorides and bromides, the gap in r²SCAN with a U was up to 1.5 eV too narrow. We have tested no fluoride, whose gap may be several eV too narrow.", "r²SCAN+U can choose the wrong magnetic order, or give one to a crystal that really has none."], "caution": "Some of these results are doubtful; see the notes after them.", "values": {"curie_temperature_K": null}, "structure": {"cell": {"a": 5.44, "b": 5.768, "c": 7.669, "alpha": 110.64, "beta": 96.41, "gamma": 106.45}, "sites": [["Na", "1a", 0, 0, 0], ["Cu", "1g", 0, 0.5, 0.5], ["Zr", "2i", 0.4861, 0.2677, 0.7637], ["F", "1f", 0.5, 0, 0.5], ["F", "2i", 0.2004, 0.9286, 0.7205], ["F", "2i", 0.203, 0.3786, 0.6509], ["F", "2i", 0.2521, 0.5088, 0.346], ["F", "2i", 0.2256, 0.8021, 0.1139], ["F", "2i", 0.3598, 0.3305, 0.0277]], "relaxed_in": "r²SCAN+U (U = 3 eV on Cu)", "starting_structure": "a calculated one from the Materials Project"}, "ground_state": {"method": "r²SCAN+U", "program": "dft", "energy_above_hull_meV_per_atom": 11, "magnetic_order": "ferromagnetic", "kind_of_order_is_decided_in_this_method": false}, "notes_on_the_results": {"notes": ["Without a U, this fit gave KCuF₃ five times its measured temperature, so with spins on Cu none of the figures below is given as a value.", "They are fitted to E = −Σ J e·e over pairs of unit vectors, so a positive J favours parallel spins. There are 7 couplings, out to 8.9 Å, which take in those of longer bonds. They have as many terms as there are energies, so nothing tests the fit. The spins are Cu 1.0 μB, by the orders' net moments.", "The chief couplings in meV, each with the first atom's number of such neighbours: Cu–Cu −0.01 (2 at 5.44 Å), 0.00 (2 at 5.77 Å), +0.04 (2 at 6.71 Å), 0.00 (2 at 7.67 Å), 0.00 (2 at 7.80 Å), 0.00 (2 at 7.96 Å), 0.00 (2 at 8.89 Å).", "All of one atom's couplings add up to: Cu +0.05 meV.", "Cooled in UppASD, the model ends in another collinear order, 0.02 meV per spin below this order. That gain is 44.2% of the cooled state's energy. In that state the Cu–Cu pairs at 5.44 Å that are parallel in this order have a mean cosine of −1.00, and the Cu–Cu pairs at 8.89 Å that are parallel in this order have a mean cosine of −1.00.", "In a classical Monte Carlo (UppASD) the cooled state orders at 0.18 K, against 0.37 K in mean field. That state isn't the collinear order that was calculated. The Curie–Weiss temperature is +0.21 K.", "The remaining notes are on the crystal's structure and ground state.", "The magnetic order is undecided, since the lowest states are too close to rank with confidence."]}, "run_times": {"this_property": ["r²SCAN+U single point, 14 runs (30 atoms, spin-polarised): from 15 s (24 k-points) to 25 s (30 k-points) on 16 vCPUs (AMD EPYC), summing to 4.0 min.", "UppASD, classical Heisenberg Monte Carlo temperature scan with the model's ground state (1 spin and 7 couplings per cell, supercells of some thousands of spins): 20 s on 16 vCPUs (Intel Xeon).", "Together these used 69 vCPU-minutes."]}}